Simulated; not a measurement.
{"formula": "Ti3Zn2", "space_group": "I4/mmm", "property": "Bader charges", "method": {"name": "r²SCAN, with Bader's analysis of an all-electron density by linearised augmented plane waves (LAPW), on the structure that was relaxed by PAW", "program": "The DFT code, after a first analysis in the DFT code", "known_error": "LAPW is used since a first analysis by PAW showed a very flat density between the atoms. There a small change of the density can create, remove or multiply the electrons outside the atoms, and the DFT code warns that even a small error or strain can change an atom's charge by over 1 e. We give no figure for LAPW's own error, and these values are for one functional, one volume and one k-mesh, and for its default basis. A larger basis can still change or remove a faint maximum."}, "notes": ["Sites are numbered by element in the order of the structure's list, and are given only where an element's atoms differ by 0.05 e or more.", "A Bader charge is not an oxidation state: in a salt it's usually smaller, and in an alloy it also counts how the atoms share the space.", "Our own script averages the atoms' charges, and gives any maximum of the density on a bond between two like atoms of a non-metal or metalloid to those atoms.", "Electrons between the atoms, as in an electride, count as an atom's unless the density has a maximum there.", "The remaining notes are on the crystal's structure and ground state.", "r²SCAN can give a metal moments that are too large, or that the real one lacks, and can choose the wrong order."], "caution": "The crystal's structure or ground state is in some doubt; see the notes after the results.", "values": {"mean_charges_e": {"Ti": 0.78, "Zn": -1.04}, "charges_of_unlike_sites_e": {"Ti1": 1.03, "Ti2": 0.66}, "mean_basin_volumes_Å3": {"Ti": 13.2, "Zn": 19.0}, "electrons_outside_the_atoms_per_formula_unit": 0.28}, "structure": {"cell": {"a": 2.869, "c": 19.162}, "sites": [["Ti", "2a", 0, 0, 0], ["Ti", "4e", 0, 0, 0.1984], ["Zn", "4e", 0, 0, 0.4019]], "relaxed_in": "r²SCAN", "starting_structure": "a calculated one from the Open Quantum Materials Database"}, "ground_state": {"method": "r²SCAN", "program": "dft", "energy_above_hull_meV_per_atom": 3, "magnetic_order": "ferromagnetic", "kind_of_order_is_decided_in_this_method": false}, "notes_on_the_results": {"notes": ["The density has maxima away from the nuclei, whose 0.28 electrons per formula unit belong to no atom.", "Those maxima are faint: on the way to a nearby nucleus the density falls by at most 0.51%. The charges of a formula unit's atoms add up to the electrons outside the atoms, and so depend on them too.", "Without the faint maxima, the charge of one of Ti's sites would be about 0.14 e lower, by a rough estimate that shares each maximum equally among its nearest atoms.", "No other run in this record confirms LAPW's figures.", "The LAPW run was spin-polarised, and its cell of 5 atoms ended with an absolute magnetisation of 1.23 μB, for the first analysis's 1.21.", "The remaining notes are on the crystal's structure and ground state.", "The magnetic order is undecided, since the lowest states are too close to rank with confidence."]}, "run_times": {"this_property": ["r²SCAN single point with Bader charges (5 atoms, 1,600 k-points, spin-polarised): 64 s on 4 vCPUs (AMD EPYC).", "r²SCAN all-electron LAPW single point with Bader charges (5 atoms, 1,600 k-points, spin-polarised): 2.9 min on 4 vCPUs (Intel Xeon).", "Together these used 16 vCPU-minutes."]}}